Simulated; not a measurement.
{"formula": "ScGe", "space_group": "Cmcm", "property": "vacancy", "of": {"defect": "Sc vacancy", "charge": 0}, "method": {"name": "r²SCAN supercell, relaxed in a fixed cell", "program": "dft", "known_error": "In 25 pure metals the vacancy's energy was 0.3 eV from the measured one on average and up to 1.1 eV off; no alloy or metallic compound was checked, and of magnetic compounds only two oxides, whose O vacancies were 0.3 and 0.9 eV too high."}, "notes": ["It is in a supercell of 48 atoms that repeats every 10.1 Å.", "In the compound the chemical potential of Sc is at most its element's, and wherever it is lower, the vacancy costs less by as much."], "structure": {"cell": {"a": 4.013, "b": 10.085, "c": 3.767}, "sites": [["Sc", "4c", 0, 0.1364, 0.25], ["Ge", "4c", 0, 0.4102, 0.25]], "relaxed_in": "r²SCAN", "starting_structure": "a calculated one from the Materials Project"}, "values": {"formation_energy_with_its_atom_put_in_its_element_eV": 2.96, "the_same_with_no_atom_moved_eV": 3.11, "element_as": "hcp Sc (space group P6_3/mmc, ferromagnetic in r²SCAN, unlike the real metal; the moments lower it by about 40 meV per atom)", "change_of_net_moment_muB": 0.0}, "ground_state": {"method": "r²SCAN", "program": "dft", "energy_above_hull_meV_per_atom": 0, "magnetic_order": "none"}, "notes_on_the_results": {"notes": ["Relaxing moves the nearest atoms: 7 Ge by 0.04 Å inwards on average.", "A learned potential (PET-OMat) gave DFT its first guess, and found no other low minimum by pushing the atoms around this vacancy."]}, "run_times": {"this_property": ["The learned potential PET-OMat, relaxations of a supercell with a vacancy (47 atoms, 1 defect position): 19 s on 16 vCPUs (Intel Xeon).", "r²SCAN relaxation in a fixed cell, 2 runs (3×3×3 k-mesh): 2.0 min (47 atoms, 4 steps) and 4.9 min (48 atoms, 3 steps) on 16 vCPUs (AMD EPYC).", "r²SCAN single point, 5 runs: from 11 s (4 atoms, 1,920 k-points) to 4.1 min (47 atoms, 160 k-points) on 16 vCPUs, summing to 10 min.", "r²SCAN single point (4 atoms, 324 k-points): 3 s on 4 vCPUs (AMD EPYC).", "Together these used 4.6 vCPU-hours.", "Its runs, timed or not, include those on the perfect crystal, but not any shared ones behind its element's energy."]}}